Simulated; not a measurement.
{"formula": "HfPd3", "space_group": "P6_3/mmc", "property": "optical response and colour of a metal", "method": {"name": "r²SCAN", "program": "dft", "known_error": "In our tests on 21 metals, its reflectance near 633 nm missed the measured one by 4 percentage points in the median, but by 19 to 28 in copper, TiN and AuAl₂, and in an earlier test by 38 in VN."}, "notes": ["The spectrum is that of independent particles, without local fields or spin–orbit coupling. The free electrons' damping isn't calculated, but taken as 0.1 eV. The transitions between bands are smeared by 0.1 eV, and their lifetimes, which would smooth peaks and dips, are left out.", "A reflectance is a flat surface's at normal incidence, and the colour is that of its mirror reflection in daylight. They and ε are means over polarisations. The film is free-standing and has that mean ε, and the sunlight is AM1.5G. The sphere is far smaller than the wavelength, and a value for a range is a mean over photon energy.", "The lowest plasmon is taken as the first energy at which ε₁ rises through zero with an ε₂ under 2, or under 5 if that zero is sharp. The strongest peak of energy loss can lie far higher. Over 8 eV ε₁ often grazes zero, so the plasmon can be many eV wide, and another zero could have counted. Its energy hasn't been tested against measurement."], "structure": {"cell": {"a": 5.62, "c": 9.228}, "sites": [["Hf", "2a", 0, 0, 0], ["Hf", "2c", "1/3", "2/3", 0.25], ["Pd", "6g", 0.5, 0, 0], ["Pd", "6h", 0.8309, 0.6618, 0.25]], "relaxed_in": "r²SCAN", "starting_structure": "a measured one from the Crystallography Open Database"}, "values": {"unscreened_plasma_energy_of_free_electrons_eV": 2.91, "least_unscreened_plasma_energy_over_polarisations_eV": 2.72, "polarisation_of_plasmon_and_onset": "along c", "lowest_plasmon_eV": 9.84, "interband_onset_eV": null, "reflectance_percent": {"450 nm": 63, "550 nm": 57, "633 nm": 54, "650 nm": 54}, "permittivity_at_633_nm": {"ε1": 27, "ε2": 26}, "interband_ε2": {"0.5 eV": 10, "0.75 eV": 8.4, "1 eV": 11, "1.25 eV": 16, "1.5 eV": 17, "2 eV": 27, "3 eV": 25, "5 eV": 9.7}, "colour_CIELAB": {"L*": 80, "a*": -1, "b*": -4, "C*": 4}, "sunlight_absorbed_by_an_opaque_piece_percent": 47, "daylight_through_a_10_nm_film_percent": 11, "width_of_hyperbolic_range_eV": 0.0, "absorption_of_a_small_sphere_in_water_um2_per_um3": {"400 to 700 nm": 6.8, "700 to 1350 nm": 2.2}, "mean_interband_ε2_from_800_to_2500_nm": 12}, "ground_state": {"method": "r²SCAN", "program": "dft", "energy_above_hull_meV_per_atom": 0, "magnetic_order": "none"}, "notes_on_the_results": {"notes": ["The free electrons' plasma energy is 2.91 eV (2.7 across c and 3.2 along c). The plasmon is given for light polarised along c, where the crystal conducts best. That polarisation's ε₁ first rises through zero at 0.72 eV, but with an ε₂ of 17 that is too damped to count as a plasmon. The lowest zero that is sharp, or has little loss, is the plasmon at 9.84 eV.", "Up to 8 eV, the mean ε₂ of the transitions between bands has a local peak of 40 at 2.5 eV. For light polarised along c, the ε₂ of the transitions between bands is already over 1 at 0.3 eV, the lowest energy that is looked at, so no onset is given. A clear window, in which it stays under 1 just above the plasmon, is looked for only where the plasmon lies under 5 eV.", "The absorption of a small sphere of it in water has no strong, clear peak between 0.5 and 5 eV, but rises to 55 μm² per μm³ by 5 eV. The sphere's plasmon needs ε₁ near −3.5 and a small ε₂.", "From 0.49 eV to 0.71 eV, ε₁ is negative for one polarisation and positive for another, and that is the widest of several such stretches. But to count as hyperbolic it has to be larger in size than ε₂ in both, and no such range is 0.05 eV wide. Within that stretch it comes nearest at 0.52 eV, where ε is 5.1 + 8.7i across c and −15 + 30i along c."]}, "run_times": {"this_property": ["r²SCAN single point with independent-particle optics (16 atoms, 320 k-points, 156 empty bands): 56 min on 4 vCPUs (AMD EPYC)."]}}